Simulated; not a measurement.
{"step": "SiH2I2* → SiH2I* + I*", "face": "Mo(321)", "about": "Part of a network of reactions for the thermal atomic layer deposition of Mo on itself. The slab was cut from the crystal at rev-vdW-DF2's lattice (a = 3.149 Å), and is 8.2 Å thick, with its lowest 45% of atoms held. It has narrow (110) terraces, between close-packed steps. In rev-vdW-DF2's tests of this slab with Cl, CO and an adatom, a finer k-mesh than the energies' moved an energy of adsorption by up to 0.02 eV (0.9%), a wider cell (where the site was the same) by 0.010 eV (0.5%), and more held layers by 0.007 eV (0.4%), where the percentages are of those energies' mean size.", "method": "Plane-wave PAW DFT in our DFT code. rev-vdW-DF2 made the structures and vibrations, from starts that learned potentials proposed, and r²SCAN+rVV10, optB88-vdW and RPBE are single points on those structures. optB88-vdW is close kin to rev-vdW-DF2, so their agreement shows little, and RPBE has no dispersion, so it binds large fragments too weakly. A star marks what is adsorbed. Each fragment is alone in its cell on a clean face, where a film that grows is crowded and rough. Energies are electronic, with no zero-point energy unless they say so. The slab is Mo66, with its lowest 30 atoms held, in a cell of 1.11 nm² by 27.5 Å, with a dipole correction. Its k-mesh is 2×2 shifted for structures and 3×3 for energies, which are extrapolated from a Gaussian smearing of 0.2 eV. Each energy had a search for lower electronic states. rev-vdW-DF2's also tested for a magnet, and the other methods have spin only where it found one. Wavenumbers are with the slab held still, so by the reduced mass the stretch of a bond to one of its atoms is too low, by up to about half where that atom is much the lighter. Reactants and products are each at their lowest found, and apart, from runs that aren't among those timed here. For a metal complex that any cycle doses, a whole silane, H2, O2, O3 and N2O, that is only among the forms in which it lands from the gas. Free molecules and solids were relaxed in rev-vdW-DF2 too, in cells and meshes of their own, and each method has one cutoff for them and the slab. Atoms count as bonded within 1.22 times the sum of their covalent radii plus 0.1 Å, and hollows of different stacking aren't told apart.", "search": "The learned potential PET-MAD began 18 scans and 40 guesses with the bonds half made, and refined the lowest, which it also tried at 24 other places. Another learned potential climbed from 32 copies of the lowest tops. DFT tried 4 of the lowest paths, and a lower one may exist. Moves between sites and conformers are taken to be faster than the step. One calculator jumped between all these structures, which is the likely cause of any warning on its trajectory's energy.", "known_errors": ["Against 15 barriers of small molecules on Ru, Rh, Ir and NiAl, derived from measurements (three are those of functionals that match molecular beams, one of them RPBE), the mean absolute error was 0.41 eV (46% of the mean size) in rev-vdW-DF2, 0.50 (55%) in r²SCAN+rVV10, 0.35 (39%) in optB88-vdW and 0.16 (18%) in RPBE. On average rev-vdW-DF2 put the 7 from the gas 0.56 eV (77%) too low, the 5 splittings on the surface 0.29 eV (31%) too low and the 3 recombinations 0.28 eV (22%) too high. In rev-vdW-DF2, 29 differences between them of over 0.2 eV (0.87 on average) were 58% off, and 86% had the right sign. So rev-vdW-DF2 missed our pass mark (0.2 eV and 25%, with differences under 50% off and 85% right in sign). RPBE met it. Trends between faces are barely tested. No measured case had a halogen, a precursor or a large ligand, or was on Mo or a silicide.", "A random 162 steps were searched again on PET-MAD alone, about three times as hard and from another seed. In rev-vdW-DF2 its top was over 0.1 eV lower (about 14% of a typical barrier) in 24, and that much higher in 11. Only 10 of the lower ones were converged saddles that lead to the products, and those were at most 0.5 eV lower.", "As a test of the program alone, VASP made r²SCAN+rVV10 single points on the same structures for 1099 steps of smaller fragments without spin. Its barriers differed from our DFT code's by a mean 0.004 eV (0.6% of their mean size), and by at most 0.03."], "outcome": "On the lowest proposed path DFT found no saddle, and its start relaxed straight to the products. The top is no stationary point: DFT relaxed it with its reacting coordinates held where PET-MAD's path was highest, and with springs on any other bond within the adsorbate that was about to part. Its distances from the slab were held too, as a first relaxation slid away from that point or was otherwise unsound.", "in_rev-vdW-DF2": {"apart": {"I*": "I to 3 Mo", "SiH2I*": "Si to 3 Mo; H to 1 Mo (×2)"}, "along_the_path": {"top": {"eV_against_the_top_on_the_structures_mesh": 0.0, "parting_I1–Si2_Å": 2.67, "bonded": "I to 2 Mo; I to 1 Mo"}, "after": {"eV_against_the_top_on_the_structures_mesh": -4.73, "parting_I1–Si2_Å": 4.18, "bonded": "I to 3 Mo; Si to 5 Mo; H to 1 Mo; I to 2 Mo"}}, "at_the_top": {"bonds_to_the_slab_Å": {"I1–Mo(s)": [2.82, 3.25], "I5–Mo(s)": [2.74]}, "own_bonds_Å": {"I1–Si2": 2.67, "Si2–H3": 1.51, "Si2–H4": 1.5, "Si2–I5": 2.65}, "bader_charge_e": -0.33, "bader_charges_e": {"I1": -0.37, "Si2": 1.64, "H3": -0.62, "H4": -0.63, "I5": -0.34}, "work_function_eV": {"clean": 4.45, "with_it": 4.08}, "d_band_centre_of_the_bonded_atoms_when_clean_eV": -0.15, "largest_move_of_a_slab_atom_Å": 0.11, "wavenumbers_cm-1": "24i 11 17 23 46 56 101 136 168 283 437 546 856 2045 2116", "structure_Å": "I1 0.00 0.00 2.67; Si2 2.28 -0.53 3.93; H3 2.13 -0.62 5.43; H4 3.18 0.63 3.62; I5 3.29 -2.65 2.70; Mo(s) 0.49 -0.85 0.02; Mo(s) -1.54 1.06 0.01; Mo(s) 2.54 -2.74 0.07"}}, "notes": ["SiH2I2* has no energy, as it relaxed to SiH* + H* + 2 I*.", "Past the top further bonds part, to give SiH2* + 2 I*, so the path doesn't end at the equation's products, and any backward rate follows only from detailed balance."], "doubts": ["Some of these results are doubtful; see the notes after them."], "notes_on_the_results": {"doubts": ["On PET-MAD the molecule broke as it landed in 89 of 112 tries, so it probably also has a faster way to split than this one."]}, "run_times": ["a search for a fragment's poses with the learned potential PET-MAD (71 atoms): 465 s on 16 vCPUs (Intel Xeon).", "a search for a step's saddles with the learned potential PET-MAD (71 atoms): 1,000 s on 16 vCPUs (AMD EPYC).", "rev-vdW-DF2 search for a saddle and its ends in our DFT code, with the learned potential PET-MAD choosing the steps, 3 runs (71 atoms): 1,269 to 2,947 s each on 16 vCPUs (AMD EPYC, Intel Xeon).", "rev-vdW-DF2 relaxation of a slab in our DFT code (66 atoms): 29 s on 16 vCPUs (AMD EPYC).", "rev-vdW-DF2 single point on a slab in our DFT code, with a search for lower electronic states, 3 runs (66 to 71 atoms): 27 to 554 s each on 16 vCPUs (AMD EPYC, Intel Xeon).", "r²SCAN+rVV10 single point on a slab in our DFT code, with a search for lower electronic states, 2 runs (66 to 71 atoms): 185 to 434 s each on 16 vCPUs (AMD EPYC, Intel Xeon).", "optB88-vdW single point on a slab in our DFT code, with a search for lower electronic states, 2 runs (66 to 71 atoms): 40 to 67 s each on 16 vCPUs (AMD EPYC).", "RPBE single point on a slab in our DFT code, with a search for lower electronic states, 2 runs (66 to 71 atoms): 35 to 185 s each on 16 vCPUs (AMD EPYC, Intel Xeon).", "searches for saddles and their ends with a learned potential, and not DFT (71 atoms): 52 s on one shared H100.", "rev-vdW-DF2 relaxation of a held top in our DFT code, with the learned potential PET-MAD choosing the steps, 2 runs (71 atoms): 108 to 310 s each on 16 vCPUs (AMD EPYC, Intel Xeon).", "rev-vdW-DF2 force constants of an adsorbate by finite differences in our DFT code (71 atoms): 748 s on 16 vCPUs (AMD EPYC)."]}